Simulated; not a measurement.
{"formula": "Cs5CuBi2", "space_group": "R-3m", "property": "refractive index and optical absorption", "method": {"name": "r²SCAN+rVV10 by independent particles, moved to HSE06's gap, without excitons, local fields, phonons or spin–orbit coupling", "program": "dft", "known_error": "In our tests on 54 crystals with direct gaps over 1.2 eV, it missed the refractive index measured below the gap by 3% on average, while Abbe numbers were about a quarter too high, and absorption near the edge was often only half the measured."}, "notes": ["If p, d or f levels of Bi form a band edge, spin–orbit coupling mixes them, which can brighten a weak or forbidden transition, though not one that parity forbids.", "The onsets share the error of HSE06's gap. In our tests on 56 compounds of Tl, Pb or Bi, HSE06 without spin–orbit coupling missed the measured gap by 0.5 eV on average, and was usually too wide.", "The remaining notes are on the crystal's structure and ground state.", "With spin–orbit coupling a gap in r²SCAN+rVV10 is usually too narrow, so it needn't be nearer the real one than the gap without."], "caution": "Some of these results are doubtful; see the notes after them.", "structure": {"cell": {"a": 6.471, "c": 29.751}, "sites": [["Cs", "3a", 0, 0, 0], ["Cs", "6c", 0, 0, 0.1433], ["Cs", "6c", 0, 0, 0.2842], ["Cu", "3b", 0, 0, 0.5], ["Bi", "6c", 0, 0, 0.4142]], "relaxed_in": "r²SCAN+rVV10", "starting_structure": "a calculated one from the Alexandria database"}, "values": {"refractive_index_at_long_wavelengths": 2.72, "electronic_permittivity": 7.38, "refractive_index_at_589_nm": 3.78, "refractive_index_at_589_nm_by_polarisation": {"across c": 3.39, "along c": 4.45}, "birefringence_at_long_wavelengths": 0.311, "birefringence_at_589_nm": 1.061, "abbe_number": null, "onset_of_direct_absorption_at_1_per_μm_eV": 1.69, "onset_above_band_gap_eV": 0.59, "onset_of_direct_absorption_at_10_per_μm_eV": 1.93, "direct_absorption_at_589_nm_per_μm": 16, "efficiency_of_an_ideal_solar_cell_0.5_μm_thick_by_direct_absorption_percent": 16.9}, "ground_state": {"method": "r²SCAN+rVV10", "program": "dft", "energy_above_hull_meV_per_atom": 31, "magnetic_order": "none"}, "notes_on_the_results": {"notes": ["Every transition is moved up by 0.17 eV, which makes the least direct gap 1.54 eV, as in HSE06. The band gap in HSE06 is 1.10 eV, and without phonons nothing is absorbed between the two.", "The transition across r²SCAN+rVV10's least direct gap, at Γ, is forbidden or nearly so: its Kane energy 2|p|²/m is under 0.01 eV. The first transition at that point whose mean Kane energy is 1 eV or more lies 0.39 eV higher.", "The polarisations' onsets lie close together: their spread, from where one reaches 1 per μm to where all do, is 0.02 eV.", "Up to 9 eV, the mean ε₂, smoothed by 0.1 eV, has peaks of 10 at 2.4 eV and 11 at 3.3 eV.", "Light of 589 nm lies above the direct gap, so the index there is the real part of a complex one, which we haven't tested and which can change fast with the wavelength. The mean index doesn't rise from 656 nm to 486, where it is 3.58 and 3.00, so it has no Abbe number.", "Sunlight (AM1.5G) offers 44.2 mA/cm² above the band gap of 1.10 eV, of which a film 500 nm thick on a mirror, with no reflection at its front, absorbs 23.2 by direct transitions. With only the radiative loss of a perfect absorber with that gap, a film's efficiency would be 16.9%. With so indirect a gap a real film also absorbs with a phonon's help, as silicon does, and could be far more efficient.", "Spin–orbit coupling, which is left out, narrows the least direct gap by 0.37 eV, and may move the onsets by as much. A solar cell's efficiency could be far from this one.", "The remaining notes are on the crystal's structure and ground state.", "At its size, the gap in r²SCAN+rVV10 is typically 20 to 40% too narrow, by our tests, and can be under half the real one."]}, "run_times": {"this_property": ["HSE06 single point with band energies (8 atoms, 49 k-points, bands at 5 k-points): 28 s on 16 vCPUs (Intel Xeon).", "r²SCAN+rVV10 single point with independent-particle optics (8 atoms, 49 k-points, 107 bands, k·p interpolation between the k-points): 63 s on 4 vCPUs (Intel Xeon).", "r²SCAN+rVV10 single point with independent-particle optics (8 atoms, 49 k-points, 1 k-point for the optics, 16 empty bands): 40 s on 4 vCPUs (Intel Xeon).", "Together these used 14 vCPU-minutes."]}}